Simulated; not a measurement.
{"formula": "CaWO4", "space_group": "P2_1/c", "property": "refractive index and optical absorption", "method": {"name": "r²SCAN by independent particles, moved to HSE06's gap, without excitons, local fields, phonons or spin–orbit coupling", "program": "dft", "known_error": "In our tests on 54 crystals with direct gaps over 1.2 eV, it missed the refractive index measured below the gap by 3% on average, while Abbe numbers were about a quarter too high, and absorption near the edge was often only half the measured."}, "notes": ["If p, d or f levels of W form a band edge, spin–orbit coupling mixes them, which can brighten a weak or forbidden transition, though not one that parity forbids, and can shrink the spread between polarisations.", "The onsets share the error of HSE06's gap. In our tests on 25 oxides of early transition metals to which it gave 2 to 4 eV, HSE06 missed the measured gap, mostly an edge of absorption, by 0.4 eV on average, and was usually too wide.", "The remaining notes are on the crystal's structure and ground state.", "The gap in r²SCAN is typically 20 to 30% too narrow, by our tests."], "caution": "The crystal's structure or ground state is in some doubt; see the notes after the results.", "values": {"refractive_index_at_long_wavelengths": 2.23, "electronic_permittivity": 4.96, "refractive_index_at_589_nm": 2.34, "refractive_index_at_589_nm_by_polarisation": {"along b": 2.29, "at 36° from a": 2.32, "at 54° from c": 2.41}, "birefringence_at_long_wavelengths": 0.12, "birefringence_at_589_nm": 0.123, "abbe_number": null, "onset_of_direct_absorption_at_1_per_μm_eV": 2.83, "onset_above_band_gap_eV": 0.29, "onset_of_direct_absorption_at_10_per_μm_eV": 3.64, "direct_absorption_at_589_nm_per_μm": 0, "efficiency_of_an_ideal_solar_cell_0.5_μm_thick_by_direct_absorption_percent": 6.6}, "measured": ["Measured on CaWO4 (I41/a): electronic permittivity 3.4 (in the basal plane).", "Measured on CaWO4 (scheelite, I41/a): electronic permittivity 3.65 (in the basal plane).", "Measured on CaWO4 (scheelite, I41/a): refractive index 1.918 (at 589 nm).", "Measured on CaWO4 (I41/a): refractive index 1.918 (powder, at 589 nm, in the basal plane, grain immersion in white light).", "Measured on CaWO4 (scheelite, I41/a): refractive index 1.92 (at 589 nm, mean index).", "Measured on CaWO4 (scheelite, I41/a): refractive index 1.92 (at 589 nm, in the basal plane).", "Measured on CaWO4 (I41/a): refractive index 1.92 (single crystal, at 589 nm, in the basal plane, 298 K).", "Measured on CaWO4 (scheelite, I41/a): size of the birefringence 0.017 (at 589 nm).", "Measured on CaWO4 (scheelite, I41/a): size of the birefringence 0.016 (single crystal, at 589 nm).", "Measured on CaWO4 (scheelite, I41/a): size of the birefringence 0.016 (at 589 nm, natural)."], "structure": {"cell": {"a": 5.855, "b": 4.983, "c": 5.572, "beta": 108.23}, "sites": [["Ca", "2a", 0, 0, 0], ["W", "2d", 0.5, 0, 0.5], ["O", "4e", 0.1941, 0.1431, 0.4031], ["O", "4e", 0.3954, 0.7207, 0.6969]], "relaxed_in": "r²SCAN", "starting_structure": "a calculated one from the Alexandria database"}, "ground_state": {"method": "r²SCAN", "program": "dft", "energy_above_hull_meV_per_atom": 141, "magnetic_order": "none"}, "notes_on_the_results": {"notes": ["Every transition is moved up by 0.84 eV, which makes the least direct gap 2.54 eV, as in HSE06. That is also its band gap.", "The transition across r²SCAN's least direct gap, at Γ, is weak: its Kane energy 2|p|²/m is 0.01 eV, as a mean over polarisations. The first transition at that point whose mean Kane energy is 1 eV or more lies 1.02 eV higher.", "Some polarisation reaches 1 per μm at 2.70 eV, and at 3.65 eV all of them do, a spread of 0.95 eV. The first polarisation lies nearly perpendicular to the ab plane and the last nearly perpendicular to the bc plane, 85° apart.", "Up to 10 eV, the mean ε₂, smoothed by 0.1 eV, has a peak of 8.8 at 5.6 eV.", "The mean index rises by 0.1070 from 656 to 486 nm, for an Abbe number of 12.5, which doesn't count, since the crystal absorbs at or near those wavelengths.", "Sunlight (AM1.5G) offers 5.7 mA/cm² above the band gap of 2.54 eV, of which a film 500 nm thick on a mirror, with no reflection at its front, absorbs 3.2. With only the radiative loss of a perfect absorber with that gap, a film's efficiency would be 6.6%.", "The remaining notes are on the crystal's structure and ground state.", "The crystal lies 141 meV per atom above another structure of this formula, a measured one (COD 9009627) in space group I4_1/a."]}, "run_times": {"this_property": ["HSE06 single point with band energies (12 atoms, 64 k-points, bands at 2 k-points): 13 s on 16 vCPUs (AMD EPYC).", "r²SCAN single point with independent-particle optics (12 atoms, 120 k-points, 60-point k-mesh for the optics, 103 bands, k·p interpolation between the k-points): 50 s on 4 vCPUs (AMD EPYC).", "r²SCAN single point with independent-particle optics (12 atoms, 120 k-points, 1 k-point for the optics, 38 empty bands): 13 s on 4 vCPUs (AMD EPYC).", "Together these used 7.7 vCPU-minutes."]}}